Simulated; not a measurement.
{"formula": "Ba2PdOsO6", "space_group": "C2/m", "property": "magnetic ground state among collinear orders", "method": {"name": "r²SCAN", "program": "dft", "known_error": "On oxides and halides that come out as metals without a U in our tests, it told rightly whether a magnet has a net moment or is an antiferromagnet in 25 of 44, and gave moments to 32 of 38 that have no magnetic order. Its competing phases and elements may have used any of our builds. Put on one zero, their energies agreed within 0.13 meV per atom in nine of ten, but about one magnetic run in fifty ended in another state."}, "notes": ["The moments are spins alone, and a site's is that within a sphere whose radius is about 0.4 of its atom's shortest bond. That holds only a third to three quarters of a 4d or 5d ion's spin.", "A label such as O1 counts that element's sites, in the structure's order.", "The values with spin–orbit coupling rest on a further run, with no atom moved and the spins started along c. All the others leave it out.", "Without a U, r²SCAN can turn an insulating oxide or halide with moments into a metal.", "The magnetic orders were compared without spin–orbit coupling, which is strong on Os, and can change which is lowest.", "r²SCAN can give a metal moments that are too large, or that the real one lacks, and can choose the wrong order."], "caution": "Some of these results are doubtful; see the notes after them.", "structure": {"cell": {"a": 11.032, "b": 5.43, "c": 5.235, "beta": 109.92}, "sites": [["Ba", "4i", 0.2315, 0, 0.7192], ["Pd", "2a", 0, 0, 0], ["Os", "2d", 0, 0.5, 0.5], ["O", "4i", 0.3227, 0, 0.2526], ["O", "8j", 0.0539, 0.2518, 0.3025]], "relaxed_in": "r²SCAN", "starting_structure": "a calculated one from the Alexandria database"}, "values": {"magnetic_order": "antiferromagnetic", "kind_of_order_is_decided_in_this_method": true, "net_moment_μB_per_formula_unit": 0.0, "site_moments_μB": {"Os": [0.76, -0.76], "O1": [0.19, -0.19]}, "with_spin_orbit": {"sizes_of_spin_moments_μB": {"Os": 0.73, "O": {"from": 0.02, "to": 0.18}}}, "without_it_on_the_same_k_points": {"sizes_of_spin_moments_μB": {"Os": 0.76, "O": {"from": 0.01, "to": 0.19}}}, "list_of_orders": [{"order": "the ground state's order (spins opposed in all of the Os–Os pairs at 5.24 Å, none at 5.44 Å and none at 6.14 Å)", "energy_meV_per_magnetic_atom": -11.7}, {"order": "spins opposed in all of the Os–Os pairs at 5.24 Å, none at 5.44 Å and all at 6.14 Å", "energy_meV_per_magnetic_atom": -10.7}, {"order": "spins opposed in all of the Os–Os pairs at 5.24 Å, all at 5.44 Å and half at 6.14 Å", "energy_meV_per_magnetic_atom": -5.5}, {"order": "parallel spins", "energy_meV_per_magnetic_atom": 0}]}, "ground_state": {"method": "r²SCAN", "program": "dft", "energy_above_hull_meV_per_atom": 47}, "notes_on_the_results": {"notes": ["By their coarse meshes of k-points, the list's energies can be several meV off.", "Spins are opposed in all of the Os–Os pairs at 5.24 Å and in none at 5.43 Å. The spins form alternating (001) layers, 4.9 Å apart.", "This is the lowest state found from ten collinear starts. The list's distances and energies, per Os, are from rougher runs with fewer k-points, on the structure relaxed from parallel spins. With the two compared states relaxed and with the full k-points, this state lies 14.2 meV per Os below parallel spins. The list leaves out further states, from +1.5 up."]}}